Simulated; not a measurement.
{"formula": "CeIr3Si2", "space_group": "Imma", "property": "electric field gradients and quadrupole couplings", "method": {"name": "r²SCAN", "program": "dft", "known_error": "These runs use the DFT code's usual PAW data, as the ground state did."}, "notes": ["The gradients are for atoms at rest. Vzz is the tensor's principal value of largest size. A coupling is the size of eQVzz/h, for the isotope's tabulated quadrupole moment Q (Stone, IAEA, INDC(NDS)-0833, 2021). A site's number counts its element's sites in the structure's order.", "Spin–orbit coupling is left out, which can move the gradients at and beside Ce and Ir. In our tests it moved some heavy elements' by next to nothing, and Bi's in Bi₂Se₃ by over half.", "The remaining notes are on the crystal's structure and ground state.", "r²SCAN leaves the 4f electron of trivalent Ce at the Fermi level, which can make an insulator a metal. A partly filled 4f shell has several states in r²SCAN, and a calculation can end in one that is up to 0.1 eV per atom above the lowest.", "r²SCAN can give a metal moments that are too large, or that the real one lacks, and can choose the wrong order."], "caution": "Some of these results are doubtful; see the notes after them.", "values": {"sites": {"Ce": {"Vzz_1e21_V_per_m2": null}, "Ir1": {"Vzz_1e21_V_per_m2": 9.92, "asymmetry": 0.08, "Vzz_axis": "along a", "isotope": "191Ir", "quadrupole_coupling_size_MHz": 196, "highest_NQR_line_MHz": 97.9}, "Ir2": {"Vzz_1e21_V_per_m2": -6.4, "asymmetry": 0.03, "Vzz_axis": "along a", "isotope": "191Ir", "quadrupole_coupling_size_MHz": 126, "highest_NQR_line_MHz": 63.1}, "Si": {"Vzz_1e21_V_per_m2": -2.99, "asymmetry": 0.83}}}, "structure": {"cell": {"a": 7.176, "b": 9.754, "c": 5.615}, "sites": [["Ce", "4e", 0, 0.25, 0.7186], ["Ir", "4c", 0.25, 0.25, 0.25], ["Ir", "8f", 0.2813, 0, 0], ["Si", "8h", 0, 0.079, 0.2]], "relaxed_in": "r²SCAN", "starting_structure": "a measured one from the Crystallography Open Database"}, "ground_state": {"method": "r²SCAN", "program": "dft", "energy_above_hull_meV_per_atom": 27, "magnetic_order": "ferromagnetic", "kind_of_order_is_decided_in_this_method": false}, "notes_on_the_results": {"notes": ["In 10²¹ V/m², Vzz comes out as +6.59 (asymmetry 0.35) at Ce. That isn't given as a value, since the f shell may be partly filled, and this calculation can't be relied on for which of its orbitals are filled.", "By Löwdin's projections in the DFT code, Ir1's d orbitals hold 8.10 electrons, and dxy + dx²−y² − (dxz + dyz)/2 − dz² is −0.12, with z along the axis of Vzz; Ir2's d orbitals hold 8.07 electrons, and dxy + dx²−y² − (dxz + dyz)/2 − dz² is −0.03, with z along the axis of Vzz. These counts move charge from anions to cations, so they compare only between sites with like neighbours, and to about 0.03 electron. A positive imbalance makes Vzz more positive, but uneven p orbitals, which aren't counted, often outweigh it.", "The gradient at Ir1 and Ir2 is less sure than the known error says.", "At Si, a coarser mesh of k-points may change the gradient by up to a quarter, or by 0.04 × 10²¹ V/m² where it is small.", "The gradients are those of the magnetic state, whose order, uneven filling of the orbitals or slight distortion can give a site a gradient or an asymmetry that the structure's symmetry forbids. Where it makes a site's atoms differ, the largest is given. Vzz runs from +9.45 to +9.92 at Ir1. An NQR line leaves out the hyperfine field of that order, which would split it.", "Where the asymmetry is near 1, Vzz's sign and axis say little.", "The remaining notes are on the crystal's structure and ground state.", "Learned potentials relaxed some other structures of this formula and put them higher, and DFT didn't calculate them, so one may still be lower.", "The magnetic order is undecided, since the lowest states are too close to rank with confidence."]}, "run_times": {"this_property": ["r²SCAN single point with electric field gradients (24 atoms, 605 k-points, spin-polarised): 3.4 min on 16 vCPUs (Intel Xeon).", "r²SCAN single point with electric field gradients on a coarser k-mesh as a check (24 atoms, 256 k-points, spin-polarised): 3.5 min on 16 vCPUs (Intel Xeon).", "r²SCAN single point (24 atoms, 288 k-points, spin-polarised): 7.3 min on 16 vCPUs (AMD EPYC).", "Together these used 3.8 vCPU-hours."]}}